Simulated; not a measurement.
{"formula": "C16H9N3O2", "space_group": "Cc", "property": "relaxed structure and formation energy", "method": {"name": "r²SCAN+rVV10", "program": "dft", "known_error": "On molecular and organic crystals with hydrogen in our tests, none with a Hubbard U, it put 14 formation energies 0.1 eV per atom below their measured enthalpies, and made volumes 5% too small, on average. Its competing phases and elements may have used any of our builds. Put on one zero, their energies agreed within 0.13 meV per atom in nine of ten, but about one magnetic run in fifty ended in another state."}, "notes": ["The hull is built from a list of measured and predicted phases of these elements, in the same method. Most of those were relaxed by a learned potential and then loosely by DFT, which in a few left the potential's cell as it was.", "The formation energy leaves out zero-point energy, which matters with so much hydrogen.", "The cohesive energy is relative to free atoms, and not to free molecules.", "An organic compound can lie far above the hull and still keep, since its bonds change only over high barriers.", "The groups are judged by their atoms' distances, and leave out bonds to metals.", "A label such as C1 counts that element's sites, in the structure's order.", "The formation energy is relative to graphite, H₂ molecules, O₂ molecules and N₂ molecules.", "Our list of phases has no other structure of this formula, so none was compared.", "In a crystal of molecules, the gap in r²SCAN+rVV10 was typically 35 to 45% narrower than by G₀W₀ in our tests."], "values": {"formation_energy_eV_per_atom": -0.018, "energy_above_hull_meV_per_atom": 298, "cohesive_energy_eV_per_atom": 5.5, "band_gap_eV": 2.24, "gap_is_direct": false, "least_direct_gap_eV": 2.25, "density_g_per_cm3": 1.55, "volume_Å3_per_atom": 9.85, "magnetic_order": "none", "covalent_groups_of_non_metals_per_formula_unit": {"C16H9N3O2": 1}, "dimensions_of_bonding": 0, "is_polar": true, "nearest_neighbours_Å": {"C–H": 1.08, "C–O": 1.22, "N–N": 1.3, "C–N": 1.35, "C–C": 1.38}, "neighbours": {"C1, C2, C8, C11, C12, C13, C14, C15 and C16": "1 H at 1.08 to 1.09 Å and 2 C at 1.39 Å (C–C–C 118 to 121°)", "C3, C4 and C6": "2 C at 1.38 to 1.47 Å and 1 N at 1.35 to 1.42 Å", "C5 and C9": "1 O at 1.22 Å and 2 C at 1.46 to 1.49 Å", "C7 and C10": "3 C at 1.39 to 1.49 Å", "H1, H2, H3, H4, H5, H6, H7, H8 and H9": "1 C at 1.08 to 1.09 Å", "O1 and O2": "1 C at 1.22 Å", "N1": "2 C at 1.35 and 1.42 Å and 1 N at 1.36 Å", "N2": "2 N at 1.30 and 1.36 Å (109° apart)", "N3": "1 N at 1.30 Å and 1 C at 1.35 Å (N–N–C 108°)"}, "lowest_mixture_of_other_formulas": [{"formula": "C", "share_of_atoms": 0.5}, {"formula": "NH4CH2O2N", "space_group": "Ibam", "share_of_atoms": 0.367, "formation_energy_eV_per_atom": -0.731, "structure_is_from": "the Materials Project"}, {"formula": "NH3", "space_group": "P2_13", "share_of_atoms": 0.133, "formation_energy_eV_per_atom": -0.365, "structure_is_from": "the Materials Project"}], "energy_above_that_mixture_meV_per_atom": 298}, "structure": {"cell": {"a": 23.743, "b": 6.19, "c": 8.066, "beta": 94.73}, "sites": [["C", "4a", 0, 0.0816, 0], ["C", "4a", 0.0196, 0.3989, 0.8366], ["C", "4a", 0.037, 0.2381, 0.9496], ["C", "4a", 0.1437, 0.2505, 0.9539], ["C", "4a", 0.1579, 0.2652, 0.7803], ["C", "4a", 0.1834, 0.2359, 0.0886], ["C", "4a", 0.2199, 0.2592, 0.7626], ["C", "4a", 0.2382, 0.2656, 0.6027], ["C", "4a", 0.2443, 0.2379, 0.0742], ["C", "4a", 0.2603, 0.2458, 0.9005], ["C", "4a", 0.2955, 0.2632, 0.5799], ["C", "4a", 0.3176, 0.2404, 0.8754], ["C", "4a", 0.3352, 0.2517, 0.7161], ["C", "4a", 0.4258, 0.2545, 0.3189], ["C", "4a", 0.4441, 0.4124, 0.4341], ["C", "4a", 0.4638, 0.1002, 0.27], ["H", "4a", 0.0152, 0.0422, 0.5875], ["H", "4a", 0.0491, 0.4782, 0.3031], ["H", "4a", 0.207, 0.2707, 0.4963], ["H", "4a", 0.3085, 0.2686, 0.4546], ["H", "4a", 0.3475, 0.2263, 0.9839], ["H", "4a", 0.3799, 0.2511, 0.6978], ["H", "4a", 0.382, 0.2517, 0.2682], ["H", "4a", 0.4148, 0.4673, 0.973], ["H", "4a", 0.4503, 0.0227, 0.6795], ["O", "4a", 0.1228, 0.2799, 0.6615], ["O", "4a", 0.279, 0.2332, 0.1946], ["N", "4a", 0.0936, 0.2354, 0.0221], ["N", "4a", 0.1027, 0.2133, 0.1897], ["N", "4a", 0.1568, 0.2147, 0.2295]], "relaxed_in": "r²SCAN+rVV10", "before_relaxation": {"source": "a measured one from the Crystallography Open Database", "space_group": "Cc", "cell": {"a": 23.897, "b": 6.42, "c": 8.292, "beta": 95.28}, "sites": [["C", "4a", 0, 0.0834, 0], ["C", "4a", 0.0159, 0.4029, 0.8622], ["C", "4a", 0.0348, 0.2434, 0.9615], ["C", "4a", 0.1417, 0.2509, 0.9624], ["C", "4a", 0.1531, 0.2576, 0.7896], ["C", "4a", 0.1822, 0.2435, 0.0904], ["C", "4a", 0.2151, 0.2559, 0.7672], ["C", "4a", 0.2308, 0.2582, 0.6093], ["C", "4a", 0.2427, 0.2437, 0.0716], ["C", "4a", 0.2567, 0.2483, 0.8993], ["C", "4a", 0.2873, 0.2562, 0.5793], ["C", "4a", 0.3128, 0.2439, 0.8681], ["C", "4a", 0.3284, 0.2495, 0.7107], ["C", "4a", 0.4248, 0.2528, 0.3336], ["C", "4a", 0.4448, 0.413, 0.4353], ["C", "4a", 0.4606, 0.0983, 0.2979], ["H", "4a", 0.0137, 0.0266, 0.5694], ["H", "4a", 0.0404, 0.4873, 0.3379], ["H", "4a", 0.2025, 0.2612, 0.5208], ["H", "4a", 0.2977, 0.2593, 0.4715], ["H", "4a", 0.3411, 0.2368, 0.9561], ["H", "4a", 0.367, 0.2489, 0.6924], ["H", "4a", 0.3867, 0.2511, 0.2895], ["H", "4a", 0.4202, 0.4783, 0.9607], ["H", "4a", 0.4472, 0.0109, 0.7273], ["O", "4a", 0.117, 0.2668, 0.6765], ["O", "4a", 0.2788, 0.2412, 0.1866], ["N", "4a", 0.0923, 0.2417, 0.0321], ["N", "4a", 0.1026, 0.2283, 0.1976], ["N", "4a", 0.1572, 0.2291, 0.2332]]}}, "measured": ["Measured at 200 K: a = 23.897 Å, b = 6.420 Å, c = 8.292 Å and β = 95.28° (Chen et al., Organic & biomolecular chemistry, 2015; COD 7154609). The relaxed volume is 6.7% smaller. In the measured cell, the relaxed fractional coordinates put every atom but H within 0.19 Å of its measured place, and every H within 0.36 Å. A measured place of H is often rough, above all where it was found with X-rays, which hardly see H and put it too near the atom that it is bonded to."], "notes_on_the_results": {"notes": ["DFT reaches this structure both by itself and after a learned potential has taken the relaxation's first steps. No distortion of lower symmetry was looked for, except any that an order of spins or orbitals brings, so the crystal may be unstable against one.", "Its volume ends 7% smaller than in the measured structure from which it began. The calculation leaves out thermal and zero-point expansion.", "The strongest bonds, judged by their lengths, form separate C₁₆H₉O₂N₃ groups, and the shortest contact between those is H–O at 2.17 Å. Between atoms other than H it is C–N at 3.00 Å.", "No moments survive from a start with parallel spins.", "The band gap is indirect, from a point near k = (0.9, 0, 0.11) to Γ. At their nearest, the two edges' k-points lie 0.26 Å⁻¹ apart. The least direct gap lies at the zone-boundary point k = (1, 0, 0). Here k is in the reciprocal axes of the conventional cell."]}, "run_times": {"relaxation_and_ground_state": ["The learned potential PET-MAD, first guess at the structure, which DFT may not use (60 atoms): 57 s on 4 vCPUs (AMD EPYC).", "r²SCAN+rVV10 single point, 2 runs (60 atoms, 15 k-points, spin-polarised): 13 to 16 s each on 16 vCPUs (AMD EPYC).", "r²SCAN+rVV10 relaxation, 4 runs (60 atoms): from 12 s (25 k-points, 2 steps) to 39 s (15 k-points, 12 steps) on 16 vCPUs (AMD EPYC), summing to 91 s.", "r²SCAN+rVV10 single point with band energies, 3 runs (60 atoms, 25 k-points): from 13 s (bands at 12 k-points) to 26 s (bands at 47 k-points) on 16 vCPUs (AMD EPYC), summing to 52 s.", "Together these used 50 vCPU-minutes."]}}